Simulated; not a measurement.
{"material": "amorphous Zr₀.₈Al₀.₂O₁.₉ on 4H-SiC", "family": "amorphous insulators on GaN and silicon carbide", "design": {"channel": "4H-SiC", "host": "Zr", "guest": "Al", "share": 0.2, "nitrogen": 0}, "what": "one periodic stack of amorphous Zr₀.₈Al₀.₂O₁.₉ and 4H-SiC(0001), with two interfaces", "formula": "Al6Zr24C120H24O69Si120", "method": "Quenched from the melt with the learned potential PET-MAD, and partly relaxed in r²SCAN with the channel's inner planes held. The barriers use this stack's line-up, HSE06 edges for the channel, and dielectric-dependent PBE0 edges for the vibrating glass. The channel is two mirrored halves, whose backs are capped with hydrogen and face each other across a gap.", "check_against_measurements": {"summary": "Barriers for holes were compared with 18 photoemission values from three groups, mostly of simple oxides on GaN. A change of insulator within one group's values was 0.63 eV off, against 1.03 eV for predicting no change, but among the metal oxides alone it was hardly better than predicting no change. Barriers for electrons failed the same check (1.6 eV off, no better than no change), and oxynitrides, the interface's own dipole and the other properties are unchecked.", "properties": {"barrier for holes": {"bar": "missed, with an error in a change of 0.63 eV, where 0.5 was allowed and predicting no change gives 1.03", "least_change_taken_as_resolved": "0.65 eV"}}, "failed": {"barrier for electrons": "an error in a change of 1.63 eV, against a bar of 0.50 and 1.60 for predicting no change"}}, "known_limit": "Against 12 measured cases on GaN and SiC, ten of this method's conduction edges were within about 0.8 eV, as often high as low. MgO's was about 3 eV too low, and that of an oxide of Al and Ti 1.5 eV too high. So a change in the barrier for electrons between insulators was no better than predicting none.", "caveats": ["By our own rule, a cell is partly crystallised if its cations' strongest Bragg peak is over half a perfect crystal's. Glassy ones have 0.15 to 0.4 of it, and some lie between.", "The hybrid's gaps of these glasses can miss those of real films by about 2 eV either way. Silica's is 9.9 eV against a measured 8.9 (Afanas'ev and Stesmans, 2000), and MgO's barriers on GaN are 2.3 eV for holes and 0.1 for electrons, against a measured 1.2 and 2.8 (Supardan and colleagues, 2019)."], "quench_ps": 13.8, "partly_crystallised": false, "strongest_bragg_peak_of_the_cations": 0.272, "barriers_ev": {"electrons": 0.444, "holes": 2.217}, "r2scan_gap_at_one_k_point_ev": 2.638, "largest_force_left_ev_angstrom": 0.051, "structure_from_learned_potential": {"lattice_angstrom": [[9.228, 5.328, 0.0], [-9.228, 5.328, 0.0], [0.0, 0.0, 43.089]], "sites_fractional": [["Si", 0.9991, 0.5024, 0.6367], ["Si", 0.1655, 0.8387, 0.6358], ["Si", 0.9981, 0.0036, 0.6346], ["Si", 0.1667, 0.3375, 0.636], ["Si", 0.332, 0.6716, 0.6356], ["Si", 0.335, 0.1738, 0.6359], ["Si", 0.5015, 0.5047, 0.6353], ["Si", 0.6666, 0.8373, 0.6355], ["Si", 0.5019, 0.006, 0.6362], ["Si", 0.6657, 0.3369, 0.6363], ["Si", 0.832, 0.6718, 0.6361], ["Si", 0.8345, 0.1711, 0.6361], ["C", 0.1645, 0.6704, 0.6217], ["C", 0.3346, 0.0053, 0.6219], ["C", 0.1676, 0.1711, 0.6214], ["C", 0.3333, 0.504, 0.6217], ["C", 0.5001, 0.8383, 0.6215], ["C", 0.5003, 0.3374, 0.6211], ["C", 0.666, 0.6708, 0.6209], ["C", 0.8322, 0.0038, 0.621], ["C", 0.6675, 0.1705, 0.6217], ["C", 0.8329, 0.5035, 0.6223], ["C", 0.9996, 0.8367, 0.6211], ["C", 0.0005, 0.3366, 0.6215], ["Si", 0.1659, 0.6672, 0.5778], ["Si", 0.3337, 0.001, 0.5777], ["Si", 0.167, 0.1676, 0.5776], ["Si", 0.3332, 0.5006, 0.5777], ["Si", 0.5001, 0.8343, 0.5777], ["Si", 0.5, 0.3338, 0.5775], ["Si", 0.6665, 0.6673, 0.5774], ["Si", 0.8329, 0.0006, 0.5774], ["Si", 0.6667, 0.1672, 0.5778], ["Si", 0.8333, 0.5005, 0.5781], ["Si", 0.9999, 0.8335, 0.5775], ["Si", 0.0, 0.3338, 0.5777], ["C", 0.1667, 0.5, 0.5631], ["C", 0.3333, 0.8333, 0.5631], ["C", 0.1667, 1.0, 0.5631], ["C", 0.3333, 0.3333, 0.5631], ["C", 0.5, 0.6667, 0.5631], ["C", 0.5, 0.1667, 0.5631], ["C", 0.6667, 0.5, 0.5631], ["C", 0.8333, 0.8333, 0.5631], ["C", 0.6667, 1.0, 0.5631], ["C", 0.8333, 0.3333, 0.5631], ["C", 0.0, 0.6667, 0.5631], ["C", 0.0, 0.1667, 0.5631], ["Si", 0.1667, 0.5, 0.5191], ["Si", 0.3333, 0.8333, 0.5191], ["Si", 0.1667, 1.0, 0.5191], ["Si", 0.3333, 0.3333, 0.5191], ["Si", 0.5, 0.6667, 0.5191], ["Si", 0.5, 0.1667, 0.5191], ["Si", 0.6667, 0.5, 0.5191], ["Si", 0.8333, 0.8333, 0.5191], ["Si", 0.6667, 1.0, 0.5191], ["Si", 0.8333, 0.3333, 0.5191], ["Si", 0.0, 0.6667, 0.5191], ["Si", 0.0, 0.1667, 0.5191], ["C", 0.1667, 0.6667, 0.5045], ["C", 0.3333, 0.0, 0.5045], ["C", 0.1667, 0.1667, 0.5045], ["C", 0.3333, 0.5, 0.5045], ["C", 0.5, 0.8333, 0.5045], ["C", 0.5, 0.3333, 0.5045], ["C", 0.6667, 0.6667, 0.5045], ["C", 0.8333, 0.0, 0.5045], ["C", 0.6667, 0.1667, 0.5045], ["C", 0.8333, 0.5, 0.5045], ["C", 0.0, 0.8333, 0.5045], ["C", 0.0, 0.3333, 0.5045], ["Si", 0.1667, 0.6667, 0.4607], ["Si", 0.3333, 0.0, 0.4607], ["Si", 0.1667, 0.1667, 0.4607], ["Si", 0.3333, 0.5, 0.4607], ["Si", 0.5, 0.8333, 0.4607], ["Si", 0.5, 0.3333, 0.4607], ["Si", 0.6667, 0.6667, 0.4607], ["Si", 0.8333, 0.0, 0.4607], ["Si", 0.6667, 0.1667, 0.4607], ["Si", 0.8333, 0.5, 0.4607], ["Si", 0.0, 0.8333, 0.4607], ["Si", 0.0, 0.3333, 0.4607], ["C", 1.0, 0.5, 0.4462], ["C", 0.1667, 0.8333, 0.4462], ["C", 0.0, 0.0, 0.4462], ["C", 0.1667, 0.3333, 0.4462], ["C", 0.3333, 0.6667, 0.4462], ["C", 0.3333, 0.1667, 0.4462], ["C", 0.5, 0.5, 0.4462], ["C", 0.6667, 0.8333, 0.4462], ["C", 0.5, 1.0, 0.4462], ["C", 0.6667, 0.3333, 0.4462], ["C", 0.8333, 0.6667, 0.4462], ["C", 0.8333, 0.1667, 0.4462], ["Si", 1.0, 0.5, 0.4023], ["Si", 0.1667, 0.8333, 0.4023], ["Si", 0.0, 0.0, 0.4023], ["Si", 0.1667, 0.3333, 0.4023], ["Si", 0.3333, 0.6667, 0.4023], ["Si", 0.3333, 0.1667, 0.4023], ["Si", 0.5, 0.5, 0.4023], ["Si", 0.6667, 0.8333, 0.4023], ["Si", 0.5, 1.0, 0.4023], ["Si", 0.6667, 0.3333, 0.4023], ["Si", 0.8333, 0.6667, 0.4023], ["Si", 0.8333, 0.1667, 0.4023], ["C", 0.1667, 0.6667, 0.3876], ["C", 0.3333, 0.0, 0.3876], ["C", 0.1667, 0.1667, 0.3876], ["C", 0.3333, 0.5, 0.3876], ["C", 0.5, 0.8333, 0.3876], ["C", 0.5, 0.3333, 0.3876], ["C", 0.6667, 0.6667, 0.3876], ["C", 0.8333, 0.0, 0.3876], ["C", 0.6667, 0.1667, 0.3876], ["C", 0.8333, 0.5, 0.3876], ["C", 0.0, 0.8333, 0.3876], ["C", 0.0, 0.3333, 0.3876], ["H", 0.1667, 0.6667, 0.3628], ["H", 0.3333, 0.0, 0.3628], ["H", 0.1667, 0.1667, 0.3628], ["H", 0.3333, 0.5, 0.3628], ["H", 0.5, 0.8333, 0.3628], ["H", 0.5, 0.3333, 0.3628], ["H", 0.6667, 0.6667, 0.3628], ["H", 0.8333, 0.0, 0.3628], ["H", 0.6667, 0.1667, 0.3628], ["H", 0.8333, 0.5, 0.3628], ["H", 0.0, 0.8333, 0.3628], ["H", 0.0, 0.3333, 0.3628], ["Si", 0.0019, 0.5022, 0.9989], ["Si", 0.1711, 0.8345, 0.0004], ["Si", 0.0033, 0.0017, 0.0013], ["Si", 0.1674, 0.3312, 0.9978], ["Si", 0.337, 0.6675, 0.9986], ["Si", 0.3311, 0.1658, 0.9986], ["Si", 0.5047, 0.5023, 0.9974], ["Si", 0.6688, 0.8321, 0.0012], ["Si", 0.4999, 0.0029, 0.0025], ["Si", 0.6708, 0.3323, 0.9996], ["Si", 0.8338, 0.6665, 0.0001], ["Si", 0.8284, 0.1599, 0.9993], ["C", 0.1696, 0.6665, 0.0141], ["C", 0.3325, 0.0009, 0.0152], ["C", 0.1679, 0.1678, 0.0151], ["C", 0.3354, 0.4999, 0.0125], ["C", 0.5016, 0.834, 0.0144], ["C", 0.5014, 0.3333, 0.0126], ["C", 0.6685, 0.666, 0.0149], ["C", 0.8347, 0.9992, 0.0152], ["C", 0.668, 0.1662, 0.0156], ["C", 0.8357, 0.5016, 0.0141], ["C", 0.0021, 0.8323, 0.014], ["C", 0.9982, 0.3319, 0.012], ["Si", 0.1673, 0.6664, 0.0582], ["Si", 0.3328, 0.0004, 0.0587], ["Si", 0.1672, 0.1674, 0.0584], ["Si", 0.3337, 0.4998, 0.0573], ["Si", 0.5001, 0.833, 0.0585], ["Si", 0.4999, 0.3334, 0.0574], ["Si", 0.6669, 0.6661, 0.0585], ["Si", 0.8336, 0.0003, 0.0587], ["Si", 0.6673, 0.1668, 0.0588], ["Si", 0.8337, 0.5004, 0.0582], ["Si", 0.0003, 0.833, 0.0584], ["Si", 0.9997, 0.333, 0.0574], ["C", 0.1667, 0.5, 0.0729], ["C", 0.3333, 0.8333, 0.0729], ["C", 0.1667, 1.0, 0.0729], ["C", 0.3333, 0.3333, 0.0729], ["C", 0.5, 0.6667, 0.0729], ["C", 0.5, 0.1667, 0.0729], ["C", 0.6667, 0.5, 0.0729], ["C", 0.8333, 0.8333, 0.0729], ["C", 0.6667, 1.0, 0.0729], ["C", 0.8333, 0.3333, 0.0729], ["C", 0.0, 0.6667, 0.0729], ["C", 0.0, 0.1667, 0.0729], ["Si", 0.1667, 0.5, 0.1169], ["Si", 0.3333, 0.8333, 0.1169], ["Si", 0.1667, 1.0, 0.1169], ["Si", 0.3333, 0.3333, 0.1169], ["Si", 0.5, 0.6667, 0.1169], ["Si", 0.5, 0.1667, 0.1169], ["Si", 0.6667, 0.5, 0.1169], ["Si", 0.8333, 0.8333, 0.1169], ["Si", 0.6667, 1.0, 0.1169], ["Si", 0.8333, 0.3333, 0.1169], ["Si", 0.0, 0.6667, 0.1169], ["Si", 0.0, 0.1667, 0.1169], ["C", 0.1667, 0.6667, 0.1315], ["C", 0.3333, 0.0, 0.1315], ["C", 0.1667, 0.1667, 0.1315], ["C", 0.3333, 0.5, 0.1315], ["C", 0.5, 0.8333, 0.1315], ["C", 0.5, 0.3333, 0.1315], ["C", 0.6667, 0.6667, 0.1315], ["C", 0.8333, 0.0, 0.1315], ["C", 0.6667, 0.1667, 0.1315], ["C", 0.8333, 0.5, 0.1315], ["C", 0.0, 0.8333, 0.1315], ["C", 0.0, 0.3333, 0.1315], ["Si", 0.1667, 0.6667, 0.1753], ["Si", 0.3333, 0.0, 0.1753], ["Si", 0.1667, 0.1667, 0.1753], ["Si", 0.3333, 0.5, 0.1753], ["Si", 0.5, 0.8333, 0.1753], ["Si", 0.5, 0.3333, 0.1753], ["Si", 0.6667, 0.6667, 0.1753], ["Si", 0.8333, 0.0, 0.1753], ["Si", 0.6667, 0.1667, 0.1753], ["Si", 0.8333, 0.5, 0.1753], ["Si", 0.0, 0.8333, 0.1753], ["Si", 0.0, 0.3333, 0.1753], ["C", 1.0, 0.5, 0.1898], ["C", 0.1667, 0.8333, 0.1898], ["C", 0.0, 0.0, 0.1898], ["C", 0.1667, 0.3333, 0.1898], ["C", 0.3333, 0.6667, 0.1898], ["C", 0.3333, 0.1667, 0.1898], ["C", 0.5, 0.5, 0.1898], ["C", 0.6667, 0.8333, 0.1898], ["C", 0.5, 1.0, 0.1898], ["C", 0.6667, 0.3333, 0.1898], ["C", 0.8333, 0.6667, 0.1898], ["C", 0.8333, 0.1667, 0.1898], ["Si", 1.0, 0.5, 0.2337], ["Si", 0.1667, 0.8333, 0.2337], ["Si", 0.0, 0.0, 0.2337], ["Si", 0.1667, 0.3333, 0.2337], ["Si", 0.3333, 0.6667, 0.2337], ["Si", 0.3333, 0.1667, 0.2337], ["Si", 0.5, 0.5, 0.2337], ["Si", 0.6667, 0.8333, 0.2337], ["Si", 0.5, 1.0, 0.2337], ["Si", 0.6667, 0.3333, 0.2337], ["Si", 0.8333, 0.6667, 0.2337], ["Si", 0.8333, 0.1667, 0.2337], ["C", 0.1667, 0.6667, 0.2484], ["C", 0.3333, 0.0, 0.2484], ["C", 0.1667, 0.1667, 0.2484], ["C", 0.3333, 0.5, 0.2484], ["C", 0.5, 0.8333, 0.2484], ["C", 0.5, 0.3333, 0.2484], ["C", 0.6667, 0.6667, 0.2484], ["C", 0.8333, 0.0, 0.2484], ["C", 0.6667, 0.1667, 0.2484], ["C", 0.8333, 0.5, 0.2484], ["C", 0.0, 0.8333, 0.2484], ["C", 0.0, 0.3333, 0.2484], ["H", 0.1667, 0.6667, 0.2732], ["H", 0.3333, 0.0, 0.2732], ["H", 0.1667, 0.1667, 0.2732], ["H", 0.3333, 0.5, 0.2732], ["H", 0.5, 0.8333, 0.2732], ["H", 0.5, 0.3333, 0.2732], ["H", 0.6667, 0.6667, 0.2732], ["H", 0.8333, 0.0, 0.2732], ["H", 0.6667, 0.1667, 0.2732], ["H", 0.8333, 0.5, 0.2732], ["H", 0.0, 0.8333, 0.2732], ["H", 0.0, 0.3333, 0.2732], ["Zr", 0.7898, 0.7836, 0.8737], ["Zr", 0.3311, 0.8321, 0.7027], ["O", 0.5367, 0.7547, 0.7898], ["O", 0.5882, 0.0351, 0.8265], ["O", 0.3276, 0.6851, 0.6731], ["Zr", 0.3778, 0.6628, 0.7567], ["O", 0.2148, 0.4857, 0.7263], ["O", 0.311, 0.3112, 0.8987], ["O", 0.1111, 0.2618, 0.7888], ["O", 0.5365, 0.9625, 0.9096], ["Zr", 0.148, 0.4079, 0.8215], ["Zr", 0.0166, 0.3691, 0.7075], ["O", 0.5312, 0.5267, 0.9601], ["O", 0.2437, 0.7565, 0.7457], ["O", 0.4692, 0.3461, 0.8102], ["Zr", 0.7101, 0.0049, 0.7079], ["O", 0.8627, 0.8969, 0.7961], ["Zr", 0.1451, 0.0196, 0.7026], ["O", 0.0009, 0.0068, 0.6722], ["O", 0.7925, 0.8915, 0.7293], ["O", 0.9646, 0.1205, 0.9142], ["O", 0.1697, 0.3422, 0.6745], ["O", 0.2037, 0.7895, 0.9008], ["Zr", 0.1768, 0.1756, 0.9304], ["O", 0.0188, 0.5253, 0.8332], ["Zr", 0.3194, 0.2575, 0.7754], ["O", 0.5042, 0.506, 0.6734], ["O", 0.5432, 0.2487, 0.9104], ["O", 0.2309, 0.8561, 0.8178], ["O", 0.7127, 0.3048, 0.7861], ["O", 0.0069, 0.5264, 0.9605], ["Zr", 0.6915, 0.9319, 0.8165], ["O", 0.9982, 0.004, 0.9631], ["Zr", 0.5015, 0.3631, 0.8845], ["O", 0.6569, 0.1552, 0.7297], ["Al", 0.8986, 0.7641, 0.809], ["O", 0.31, 0.154, 0.9611], ["O", 0.05, 0.9057, 0.7401], ["O", 0.6697, 0.8432, 0.6737], ["O", 0.4064, 0.11, 0.7801], ["O", 0.1748, 0.8567, 0.6742], ["Zr", 0.3453, 0.4091, 0.7078], ["O", 0.8013, 0.1228, 0.961], ["O", 0.7353, 0.5984, 0.8022], ["O", 0.5061, 0.8567, 0.7264], ["O", 0.1663, 0.3179, 0.9605], ["Al", 0.8455, 0.9894, 0.9431], ["O", 0.3771, 0.1204, 0.8549], ["Zr", 0.8161, 0.5117, 0.7688], ["O", 0.218, 0.5912, 0.7934], ["O", 0.6836, 0.8299, 0.9629], ["O", 0.8228, 0.6819, 0.6733], ["O", 0.6354, 0.7296, 0.8424], ["Zr", 0.5339, 0.1859, 0.8201], ["Al", 0.792, 0.226, 0.7602], ["Zr", 0.867, 0.4088, 0.8665], ["O", 0.0032, 0.7024, 0.7862], ["O", 0.9116, 0.5652, 0.8961], ["O", 0.9172, 0.4118, 0.7454], ["O", 0.6493, 0.3246, 0.6738], ["Zr", 0.2209, 0.9224, 0.7695], ["Al", 0.8969, 0.1486, 0.8805], ["O", 0.3366, 0.182, 0.6748], ["O", 0.4548, 0.3202, 0.7328], ["O", 0.8377, 0.1727, 0.6743], ["O", 0.1494, 0.0544, 0.7873], ["Zr", 0.2007, 0.9308, 0.8664], ["O", 0.8134, 0.9851, 0.8591], ["Al", 0.6749, 0.6679, 0.9394], ["Al", 0.1271, 0.6725, 0.81], ["O", 0.9919, 0.2941, 0.8547], ["O", 0.1267, 0.0007, 0.8974], ["Zr", 0.6496, 0.1646, 0.9313], ["O", 0.6717, 0.3589, 0.8512], ["O", 0.8344, 0.6685, 0.96], ["O", 0.7958, 0.2302, 0.8946], ["O", 0.6917, 0.3216, 0.9628], ["Zr", 0.5191, 0.2031, 0.7077], ["Zr", 0.9732, 0.0565, 0.764], ["O", 0.327, 0.0147, 0.7227], ["O", 0.495, 0.6085, 0.7246], ["Zr", 0.3645, 0.8463, 0.9339], ["O", 0.3395, 0.4764, 0.8393], ["O", 0.8014, 0.836, 0.9174], ["O", 0.7448, 0.5668, 0.7342], ["O", 0.4918, 0.0124, 0.9644], ["O", 0.3473, 0.6871, 0.9604], ["O", 0.6405, 0.5823, 0.8986], ["O", 0.8023, 0.092, 0.7835], ["Zr", 0.5184, 0.5611, 0.8115], ["Zr", 0.0059, 0.6728, 0.9343], ["O", 0.3804, 0.4771, 0.7743], ["O", 0.9997, 0.4907, 0.6745], ["O", 0.9053, 0.1712, 0.7314], ["O", 0.1774, 0.8318, 0.9615], ["O", 0.1795, 0.1949, 0.7305], ["Zr", 0.6997, 0.6932, 0.7074], ["O", 0.9627, 0.8007, 0.8478], ["O", 0.5036, 0.0106, 0.6753]]}, "structure_after_r2scan": {"lattice_angstrom": [[9.228, 5.328, 0.0], [-9.228, 5.328, 0.0], [0.0, 0.0, 43.089]], "sites_fractional": [["Si", 0.9983, 0.4997, 0.637], ["Si", 0.1646, 0.8355, 0.6357], ["Si", 0.9973, 0.0007, 0.6348], ["Si", 0.1658, 0.3344, 0.6359], ["Si", 0.3312, 0.6684, 0.6357], ["Si", 0.3337, 0.1707, 0.636], ["Si", 0.5008, 0.502, 0.6355], ["Si", 0.6656, 0.8344, 0.6354], ["Si", 0.5009, 0.0027, 0.6362], ["Si", 0.6648, 0.3339, 0.6365], ["Si", 0.8316, 0.6688, 0.6362], ["Si", 0.8336, 0.1683, 0.6363], ["C", 0.1638, 0.6677, 0.6218], ["C", 0.3339, 0.0028, 0.6221], ["C", 0.1665, 0.1683, 0.6215], ["C", 0.3328, 0.5015, 0.6218], ["C", 0.4992, 0.8355, 0.6216], ["C", 0.4995, 0.3349, 0.6213], ["C", 0.6655, 0.6683, 0.6211], ["C", 0.8316, 0.0014, 0.6212], ["C", 0.6668, 0.1681, 0.6219], ["C", 0.8322, 0.5009, 0.6226], ["C", 0.9989, 0.8343, 0.6212], ["C", 0.9996, 0.3342, 0.6217], ["Si", 0.1656, 0.6665, 0.5778], ["Si", 0.3336, 0.0006, 0.5778], ["Si", 0.1669, 0.167, 0.5776], ["Si", 0.3331, 0.5002, 0.5777], ["Si", 0.4999, 0.8338, 0.5777], ["Si", 0.4998, 0.3334, 0.5776], ["Si", 0.6663, 0.6668, 0.5775], ["Si", 0.8329, 0.0002, 0.5775], ["Si", 0.6667, 0.1667, 0.5778], ["Si", 0.8331, 0.5, 0.5782], ["Si", 0.9997, 0.833, 0.5775], ["Si", 0.9998, 0.3333, 0.5778], ["C", 0.1667, 0.5, 0.5631], ["C", 0.3333, 0.8333, 0.5631], ["C", 0.1667, 1.0, 0.5631], ["C", 0.3333, 0.3333, 0.5631], ["C", 0.5, 0.6667, 0.5631], ["C", 0.5, 0.1667, 0.5631], ["C", 0.6667, 0.5, 0.5631], ["C", 0.8333, 0.8333, 0.5631], ["C", 0.6667, 1.0, 0.5631], ["C", 0.8333, 0.3333, 0.5631], ["C", 0.0, 0.6667, 0.5631], ["C", 0.0, 0.1667, 0.5631], ["Si", 0.1667, 0.5, 0.5191], ["Si", 0.3333, 0.8333, 0.5191], ["Si", 0.1667, 1.0, 0.5191], ["Si", 0.3333, 0.3333, 0.5191], ["Si", 0.5, 0.6667, 0.5191], ["Si", 0.5, 0.1667, 0.5191], ["Si", 0.6667, 0.5, 0.5191], ["Si", 0.8333, 0.8333, 0.5191], ["Si", 0.6667, 1.0, 0.5191], ["Si", 0.8333, 0.3333, 0.5191], ["Si", 0.0, 0.6667, 0.5191], ["Si", 0.0, 0.1667, 0.5191], ["C", 0.1667, 0.6667, 0.5045], ["C", 0.3333, 0.0, 0.5045], ["C", 0.1667, 0.1667, 0.5045], ["C", 0.3333, 0.5, 0.5045], ["C", 0.5, 0.8333, 0.5045], ["C", 0.5, 0.3333, 0.5045], ["C", 0.6667, 0.6667, 0.5045], ["C", 0.8333, 0.0, 0.5045], ["C", 0.6667, 0.1667, 0.5045], ["C", 0.8333, 0.5, 0.5045], ["C", 0.0, 0.8333, 0.5045], ["C", 0.0, 0.3333, 0.5045], ["Si", 0.1667, 0.6667, 0.4607], ["Si", 0.3333, 0.0, 0.4607], ["Si", 0.1667, 0.1667, 0.4607], ["Si", 0.3333, 0.5, 0.4607], ["Si", 0.5, 0.8333, 0.4607], ["Si", 0.5, 0.3333, 0.4607], ["Si", 0.6667, 0.6667, 0.4607], ["Si", 0.8333, 0.0, 0.4607], ["Si", 0.6667, 0.1667, 0.4607], ["Si", 0.8333, 0.5, 0.4607], ["Si", 0.0, 0.8333, 0.4607], ["Si", 0.0, 0.3333, 0.4607], ["C", 1.0, 0.5, 0.4462], ["C", 0.1667, 0.8333, 0.4462], ["C", 0.0, 0.0, 0.4462], ["C", 0.1667, 0.3333, 0.4462], ["C", 0.3333, 0.6667, 0.4462], ["C", 0.3333, 0.1667, 0.4462], ["C", 0.5, 0.5, 0.4462], ["C", 0.6667, 0.8333, 0.4462], ["C", 0.5, 1.0, 0.4462], ["C", 0.6667, 0.3333, 0.4462], ["C", 0.8333, 0.6667, 0.4462], ["C", 0.8333, 0.1667, 0.4462], ["Si", 1.0, 0.5, 0.4023], ["Si", 0.1667, 0.8333, 0.4023], ["Si", 0.0, 0.0, 0.4023], ["Si", 0.1667, 0.3333, 0.4023], ["Si", 0.3333, 0.6667, 0.4023], ["Si", 0.3333, 0.1667, 0.4023], ["Si", 0.5, 0.5, 0.4023], ["Si", 0.6667, 0.8333, 0.4023], ["Si", 0.5, 1.0, 0.4023], ["Si", 0.6667, 0.3333, 0.4023], ["Si", 0.8333, 0.6667, 0.4023], ["Si", 0.8333, 0.1667, 0.4023], ["C", 0.1667, 0.6667, 0.3876], ["C", 0.3333, 0.0, 0.3876], ["C", 0.1667, 0.1667, 0.3876], ["C", 0.3333, 0.5, 0.3876], ["C", 0.5, 0.8333, 0.3876], ["C", 0.5, 0.3333, 0.3876], ["C", 0.6667, 0.6667, 0.3876], ["C", 0.8333, 0.0, 0.3876], ["C", 0.6667, 0.1667, 0.3876], ["C", 0.8333, 0.5, 0.3876], ["C", 0.0, 0.8333, 0.3876], ["C", 0.0, 0.3333, 0.3876], ["H", 0.1667, 0.6667, 0.3628], ["H", 0.3333, 0.0, 0.3628], ["H", 0.1667, 0.1667, 0.3628], ["H", 0.3333, 0.5, 0.3628], ["H", 0.5, 0.8333, 0.3628], ["H", 0.5, 0.3333, 0.3628], ["H", 0.6667, 0.6667, 0.3628], ["H", 0.8333, 0.0, 0.3628], ["H", 0.6667, 0.1667, 0.3628], ["H", 0.8333, 0.5, 0.3628], ["H", 0.0, 0.8333, 0.3628], ["H", 0.0, 0.3333, 0.3628], ["Si", 0.0011, 0.5003, 0.9994], ["Si", 0.1698, 0.8323, 0.0005], ["Si", 0.0022, 0.9997, 0.0015], ["Si", 0.1668, 0.3294, 0.9979], ["Si", 0.336, 0.6658, 0.9992], ["Si", 0.3298, 0.1635, 0.9989], ["Si", 0.504, 0.5006, 0.9979], ["Si", 0.6681, 0.8303, 0.0015], ["Si", 0.4987, 0.001, 0.0025], ["Si", 0.6699, 0.33, 0.9997], ["Si", 0.8332, 0.6645, 0.0004], ["Si", 0.8279, 0.158, 0.9995], ["C", 0.1687, 0.6648, 0.0143], ["C", 0.3316, 0.9991, 0.0153], ["C", 0.167, 0.1661, 0.0152], ["C", 0.3345, 0.4982, 0.0127], ["C", 0.5013, 0.8328, 0.0145], ["C", 0.5007, 0.3314, 0.0126], ["C", 0.668, 0.6644, 0.0151], ["C", 0.8341, 0.9975, 0.0155], ["C", 0.6672, 0.1643, 0.0156], ["C", 0.8346, 0.4995, 0.0143], ["C", 0.0014, 0.8309, 0.014], ["C", 0.9979, 0.3302, 0.0121], ["Si", 0.1671, 0.6661, 0.0582], ["Si", 0.3325, 0.9999, 0.0587], ["Si", 0.167, 0.167, 0.0584], ["Si", 0.3335, 0.4993, 0.0574], ["Si", 0.5001, 0.8329, 0.0585], ["Si", 0.4998, 0.3329, 0.0574], ["Si", 0.6669, 0.6658, 0.0586], ["Si", 0.8334, 0.9999, 0.0588], ["Si", 0.667, 0.1663, 0.0588], ["Si", 0.8334, 0.4999, 0.0582], ["Si", 0.0002, 0.8327, 0.0584], ["Si", 0.9994, 0.3326, 0.0574], ["C", 0.1667, 0.5, 0.0729], ["C", 0.3333, 0.8333, 0.0729], ["C", 0.1667, 1.0, 0.0729], ["C", 0.3333, 0.3333, 0.0729], ["C", 0.5, 0.6667, 0.0729], ["C", 0.5, 0.1667, 0.0729], ["C", 0.6667, 0.5, 0.0729], ["C", 0.8333, 0.8333, 0.0729], ["C", 0.6667, 1.0, 0.0729], ["C", 0.8333, 0.3333, 0.0729], ["C", 0.0, 0.6667, 0.0729], ["C", 0.0, 0.1667, 0.0729], ["Si", 0.1667, 0.5, 0.1169], ["Si", 0.3333, 0.8333, 0.1169], ["Si", 0.1667, 1.0, 0.1169], ["Si", 0.3333, 0.3333, 0.1169], ["Si", 0.5, 0.6667, 0.1169], ["Si", 0.5, 0.1667, 0.1169], ["Si", 0.6667, 0.5, 0.1169], ["Si", 0.8333, 0.8333, 0.1169], ["Si", 0.6667, 1.0, 0.1169], ["Si", 0.8333, 0.3333, 0.1169], ["Si", 0.0, 0.6667, 0.1169], ["Si", 0.0, 0.1667, 0.1169], ["C", 0.1667, 0.6667, 0.1315], ["C", 0.3333, 0.0, 0.1315], ["C", 0.1667, 0.1667, 0.1315], ["C", 0.3333, 0.5, 0.1315], ["C", 0.5, 0.8333, 0.1315], ["C", 0.5, 0.3333, 0.1315], ["C", 0.6667, 0.6667, 0.1315], ["C", 0.8333, 0.0, 0.1315], ["C", 0.6667, 0.1667, 0.1315], ["C", 0.8333, 0.5, 0.1315], ["C", 0.0, 0.8333, 0.1315], ["C", 0.0, 0.3333, 0.1315], ["Si", 0.1667, 0.6667, 0.1753], ["Si", 0.3333, 0.0, 0.1753], ["Si", 0.1667, 0.1667, 0.1753], ["Si", 0.3333, 0.5, 0.1753], ["Si", 0.5, 0.8333, 0.1753], ["Si", 0.5, 0.3333, 0.1753], ["Si", 0.6667, 0.6667, 0.1753], ["Si", 0.8333, 0.0, 0.1753], ["Si", 0.6667, 0.1667, 0.1753], ["Si", 0.8333, 0.5, 0.1753], ["Si", 0.0, 0.8333, 0.1753], ["Si", 0.0, 0.3333, 0.1753], ["C", 1.0, 0.5, 0.1898], ["C", 0.1667, 0.8333, 0.1898], ["C", 0.0, 0.0, 0.1898], ["C", 0.1667, 0.3333, 0.1898], ["C", 0.3333, 0.6667, 0.1898], ["C", 0.3333, 0.1667, 0.1898], ["C", 0.5, 0.5, 0.1898], ["C", 0.6667, 0.8333, 0.1898], ["C", 0.5, 1.0, 0.1898], ["C", 0.6667, 0.3333, 0.1898], ["C", 0.8333, 0.6667, 0.1898], ["C", 0.8333, 0.1667, 0.1898], ["Si", 1.0, 0.5, 0.2337], ["Si", 0.1667, 0.8333, 0.2337], ["Si", 0.0, 0.0, 0.2337], ["Si", 0.1667, 0.3333, 0.2337], ["Si", 0.3333, 0.6667, 0.2337], ["Si", 0.3333, 0.1667, 0.2337], ["Si", 0.5, 0.5, 0.2337], ["Si", 0.6667, 0.8333, 0.2337], ["Si", 0.5, 1.0, 0.2337], ["Si", 0.6667, 0.3333, 0.2337], ["Si", 0.8333, 0.6667, 0.2337], ["Si", 0.8333, 0.1667, 0.2337], ["C", 0.1667, 0.6667, 0.2484], ["C", 0.3333, 0.0, 0.2484], ["C", 0.1667, 0.1667, 0.2484], ["C", 0.3333, 0.5, 0.2484], ["C", 0.5, 0.8333, 0.2484], ["C", 0.5, 0.3333, 0.2484], ["C", 0.6667, 0.6667, 0.2484], ["C", 0.8333, 0.0, 0.2484], ["C", 0.6667, 0.1667, 0.2484], ["C", 0.8333, 0.5, 0.2484], ["C", 0.0, 0.8333, 0.2484], ["C", 0.0, 0.3333, 0.2484], ["H", 0.1667, 0.6667, 0.2732], ["H", 0.3333, 0.0, 0.2732], ["H", 0.1667, 0.1667, 0.2732], ["H", 0.3333, 0.5, 0.2732], ["H", 0.5, 0.8333, 0.2732], ["H", 0.5, 0.3333, 0.2732], ["H", 0.6667, 0.6667, 0.2732], ["H", 0.8333, 0.0, 0.2732], ["H", 0.6667, 0.1667, 0.2732], ["H", 0.8333, 0.5, 0.2732], ["H", 0.0, 0.8333, 0.2732], ["H", 0.0, 0.3333, 0.2732], ["Zr", 0.7868, 0.7758, 0.8738], ["Zr", 0.3291, 0.8247, 0.7025], ["O", 0.5294, 0.7436, 0.7902], ["O", 0.5874, 0.0269, 0.8272], ["O", 0.3272, 0.6788, 0.6733], ["Zr", 0.3736, 0.6514, 0.7564], ["O", 0.2098, 0.4716, 0.7265], ["O", 0.3093, 0.3039, 0.8988], ["O", 0.1072, 0.2481, 0.7896], ["O", 0.5414, 0.9545, 0.911], ["Zr", 0.146, 0.3982, 0.8214], ["Zr", 0.0121, 0.3594, 0.7067], ["O", 0.5306, 0.5245, 0.9607], ["O", 0.2417, 0.7469, 0.7455], ["O", 0.4606, 0.3331, 0.811], ["Zr", 0.7073, 0.9975, 0.7078], ["O", 0.8571, 0.8839, 0.7961], ["Zr", 0.1424, 0.0102, 0.7023], ["O", 0.9992, 0.0022, 0.6726], ["O", 0.7866, 0.8817, 0.7293], ["O", 0.9609, 0.1144, 0.9142], ["O", 0.1677, 0.3363, 0.6745], ["O", 0.201, 0.7826, 0.9012], ["Zr", 0.1743, 0.17, 0.9308], ["O", 0.0167, 0.5151, 0.8329], ["Zr", 0.314, 0.2452, 0.7753], ["O", 0.504, 0.5025, 0.6737], ["O", 0.5345, 0.2366, 0.9116], ["O", 0.2258, 0.8437, 0.8174], ["O", 0.7121, 0.2953, 0.7868], ["O", 0.0058, 0.5231, 0.961], ["Zr", 0.6858, 0.9196, 0.8163], ["O", 0.9962, 0.0012, 0.9634], ["Zr", 0.5008, 0.3553, 0.8851], ["O", 0.652, 0.1457, 0.7303], ["Al", 0.8913, 0.7499, 0.8089], ["O", 0.307, 0.1494, 0.9615], ["O", 0.0467, 0.8945, 0.7395], ["O", 0.6675, 0.8377, 0.6738], ["O", 0.4005, 0.0984, 0.7808], ["O", 0.1731, 0.8505, 0.6742], ["Zr", 0.3424, 0.3994, 0.7075], ["O", 0.8002, 0.1186, 0.9614], ["O", 0.7299, 0.5832, 0.8023], ["O", 0.5035, 0.8476, 0.7264], ["O", 0.1655, 0.3142, 0.9606], ["Al", 0.8432, 0.9842, 0.9431], ["O", 0.3717, 0.1063, 0.855], ["Zr", 0.8111, 0.5004, 0.7679], ["O", 0.2143, 0.5799, 0.7931], ["O", 0.6839, 0.8262, 0.9633], ["O", 0.8242, 0.6775, 0.6736], ["O", 0.6328, 0.7171, 0.8424], ["Zr", 0.5282, 0.1743, 0.8204], ["Al", 0.7896, 0.2163, 0.7605], ["Zr", 0.8638, 0.3994, 0.8659], ["O", 0.9973, 0.691, 0.786], ["O", 0.9099, 0.5521, 0.8965], ["O", 0.9136, 0.4019, 0.7452], ["O", 0.6484, 0.3203, 0.6743], ["Zr", 0.2161, 0.9113, 0.7691], ["Al", 0.8929, 0.1397, 0.8801], ["O", 0.3343, 0.1771, 0.6752], ["O", 0.4526, 0.3109, 0.733], ["O", 0.8371, 0.1688, 0.6747], ["O", 0.1438, 0.0418, 0.7871], ["Zr", 0.1937, 0.9188, 0.8663], ["O", 0.8094, 0.975, 0.8591], ["Al", 0.6745, 0.6633, 0.9398], ["Al", 0.1221, 0.6605, 0.8091], ["O", 0.9899, 0.2856, 0.8547], ["O", 0.1225, 0.9905, 0.8977], ["Zr", 0.65, 0.1601, 0.9318], ["O", 0.6644, 0.3472, 0.8523], ["O", 0.8344, 0.6653, 0.9605], ["O", 0.7921, 0.2218, 0.8943], ["O", 0.6918, 0.3184, 0.9629], ["Zr", 0.5174, 0.1953, 0.7073], ["Zr", 0.9671, 0.0448, 0.7641], ["O", 0.3248, 0.0062, 0.723], ["O", 0.4913, 0.5971, 0.7253], ["Zr", 0.3641, 0.8412, 0.934], ["O", 0.3379, 0.4715, 0.8396], ["O", 0.7994, 0.8303, 0.9175], ["O", 0.7394, 0.5589, 0.7339], ["O", 0.4894, 0.0095, 0.9644], ["O", 0.3462, 0.6847, 0.961], ["O", 0.6399, 0.5745, 0.8996], ["O", 0.7997, 0.0822, 0.7841], ["Zr", 0.5136, 0.5491, 0.8114], ["Zr", 0.0044, 0.6669, 0.9344], ["O", 0.3736, 0.4642, 0.7746], ["O", 0.9994, 0.4874, 0.6749], ["O", 0.9011, 0.1624, 0.732], ["O", 0.1748, 0.8268, 0.9616], ["O", 0.1762, 0.1847, 0.7307], ["Zr", 0.6952, 0.684, 0.7065], ["O", 0.9568, 0.7888, 0.8478], ["O", 0.5023, 0.0052, 0.6756]]}, "definitions": "The barrier for holes is the channel's valence edge less the insulator's, and that for electrons is the insulator's conduction edge less the channel's. By our own rule, the glass's valence edge passes over one filled level for every 20 anions, which in oxides usually puts it 0.2 to 0.7 eV under the highest, and with nitrogen can put it further. Its conduction edge passes over up to as many empty levels that are spread over fewer than ten atoms.", "run_times": ["r²SCAN and HSE06 on the channel's crystal (8 atoms): 8 s on 16 vCPUs (Intel Xeon).", "melt, quench and vibrations of the glass with PET-MAD, 6 runs (116 atoms): 927 to 3,151 s each on 4 vCPUs (AMD EPYC, Intel Xeon).", "r²SCAN relaxation of the glass in the DFT code, 6 runs (116 atoms): 116 to 660 s each on 16 vCPUs (AMD EPYC, Intel Xeon).", "levels of the glass in the DFT code, once with HSE06 and twice with dielectric-dependent PBE0, 6 runs (116 atoms): 345 to 671 s each on 16 vCPUs (AMD EPYC, Intel Xeon).", "melt and quench of the insulator on the channel with PET-MAD, 10 runs (267 atoms): 910 to 1,683 s each on 16 vCPUs (AMD EPYC, Intel Xeon).", "r²SCAN relaxation of the stack in the DFT code, 10 runs (363 atoms): 158 to 674 s each on 16 vCPUs (AMD EPYC, Intel Xeon)."]}